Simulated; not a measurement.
{"formula": "Gd2Cu(SO4)2(TeO3)2", "space_group": "P-1", "property": "band gap", "method": {"name": "HSE06, without phonons or spin–orbit coupling, but for the values that name the coupling", "program": "dft", "known_error": "In our tests on 44 magnetic insulators of 3d metals, HSE06 missed the measured gap, mostly an edge of absorption, by 0.7 eV on average, and was usually too wide."}, "notes": ["Whether the gap is direct is judged in the zone of the magnetic cell, which is twice as large as the crystal's primitive cell and folds its bands.", "Excitations within a partly filled d shell can absorb light far below this gap.", "That is with the moments along c, and is only an estimate, since a magnet's band edges may be other states in the two methods.", "The remaining notes are on the crystal's structure and ground state.", "r²SCAN can choose the wrong magnetic order, or give one to a crystal that really has none."], "structure": {"cell": {"a": 5.19, "b": 7.913, "c": 8.203, "alpha": 62.19, "beta": 74.17, "gamma": 85.37}, "sites": [["Gd", "2i", 0.0676, 0.25, 0.5203], ["Cu", "1a", 0, 0, 0], ["Te", "2i", 0.4923, 0.7298, 0.1504], ["S", "2i", 0.256, 0.7452, 0.753], ["O", "2i", 0.1387, 0.7444, 0.9365], ["O", "2i", 0.1493, 0.5835, 0.7422], ["O", "2i", 0.1791, 0.9191, 0.595], ["O", "2i", 0.2539, 0.9281, 0.1534], ["O", "2i", 0.2584, 0.5613, 0.3861], ["O", "2i", 0.2703, 0.1858, 0.7606], ["O", "2i", 0.4499, 0.2605, 0.2822]], "relaxed_in": "r²SCAN", "starting_structure": "a measured one from the Crystallography Open Database"}, "values": {"band_gap_eV": 4.37, "gap_type": "indirect, but nearly direct", "least_direct_gap_eV": 4.39, "band_gap_with_spin_orbit_eV": 4.36}, "ground_state": {"method": "r²SCAN", "program": "dft", "energy_above_hull_meV_per_atom": 0, "band_gap_eV": 1.72, "band_gap_with_spin_orbit_eV": 1.71, "magnetic_order": "antiferromagnetic"}, "notes_on_the_results": {"notes": ["The gap with spin–orbit coupling is HSE06's, less the 0.01 eV that the coupling takes from the gap in r²SCAN on this structure."]}, "run_times": {"this_property": ["HSE06 single point with band energies (42 atoms, 18 k-points, bands at 8 k-points, spin-polarised): 1.7 min on 32 vCPUs (AMD EPYC)."]}}